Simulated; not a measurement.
{"formula": "Ga5AlSn", "space_group": "P4/mmm", "property": "optical response and colour of a metal", "method": {"name": "r²SCAN", "program": "dft", "known_error": "In our tests on 21 metals, its reflectance near 633 nm missed the measured one by 4 percentage points in the median, but by 19 to 28 in copper, TiN and AuAl₂, and in an earlier test by 38 in VN."}, "notes": ["The spectrum is that of independent particles, without local fields or spin–orbit coupling. The free electrons' damping isn't calculated, but taken as 0.1 eV. The transitions between bands are smeared by 0.1 eV, and their lifetimes, which would smooth peaks and dips, are left out.", "A reflectance is a flat surface's at normal incidence, and the colour is that of its mirror reflection in daylight. They and ε are means over polarisations. The film is free-standing and has that mean ε, and the sunlight is AM1.5G. The sphere is far smaller than the wavelength, and a value for a range is a mean over photon energy.", "The lowest plasmon is taken as the first energy at which ε₁ rises through zero with an ε₂ under 2, or under 5 if that zero is sharp. The strongest peak of energy loss can lie far higher. Over 8 eV ε₁ often grazes zero, so the plasmon can be many eV wide, and another zero could have counted. Its energy hasn't been tested against measurement.", "The remaining notes are on the crystal's structure and ground state.", "r²SCAN puts grey tin, the reference for Sn, about 0.1 eV per atom too far below white tin, the metal (against the real difference in Mehl et al., arXiv:2010.07168). So a metal's formation energy can be about 0.1 eV too high for each Sn atom, as our fit to measured intermetallics also finds, with a wide scatter. That changes its energy above the hull only where elemental Sn is a competing phase."], "values": {"unscreened_plasma_energy_of_free_electrons_eV": 8.72, "least_unscreened_plasma_energy_over_polarisations_eV": 8.26, "polarisation_of_plasmon_and_onset": "none, as they are those of the mean ε", "lowest_plasmon_eV": 13.8, "interband_onset_eV": null, "reflectance_percent": {"450 nm": 87, "550 nm": 89, "633 nm": 90, "650 nm": 90}, "permittivity_at_633_nm": {"ε1": -52, "ε2": 23}, "interband_ε2": {"0.5 eV": 202, "0.75 eV": 157, "1 eV": 93, "1.25 eV": 79, "1.5 eV": 57, "2 eV": 20, "3 eV": 7.7, "5 eV": 2.0}, "plasmonic_quality_−ε1/ε2_at_633_nm": 2.3, "colour_CIELAB": {"L*": 96, "a*": 0, "b*": 1, "C*": 1}, "sunlight_absorbed_by_an_opaque_piece_percent": 12, "daylight_through_a_10_nm_film_percent": 10, "width_of_hyperbolic_range_eV": 0.0, "absorption_of_a_small_sphere_in_water_um2_per_um3": {"400 to 700 nm": 3.5, "700 to 1350 nm": 0.93}, "mean_interband_ε2_from_800_to_2500_nm": 113}, "structure": {"cell": {"a": 4.135, "c": 8.115}, "sites": [["Ga", "1a", 0, 0, 0], ["Ga", "4i", 0, 0.5, 0.2415], ["Al", "1c", 0.5, 0.5, 0], ["Sn", "1b", 0, 0, 0.5]], "relaxed_in": "r²SCAN", "starting_structure": "a calculated one from the Alexandria database"}, "ground_state": {"method": "r²SCAN", "program": "dft", "energy_above_hull_meV_per_atom": 136, "magnetic_order": "none"}, "notes_on_the_results": {"notes": ["The free electrons' plasma energy is 8.72 eV (8.9 across c and 8.3 along c). With the transitions between bands, the lowest plasmon lies at 13.80 eV, where the mean ε₁ rises through zero and ε₂, with the free electrons' part, is 0.08.", "The mean ε₂ of the transitions between bands is already over 1 at 0.3 eV, the lowest energy that is looked at, so no onset is given. A clear window, in which it stays under 1 just above the plasmon, is looked for only where the plasmon lies under 5 eV.", "The absorption of a small sphere of it in water has no strong, clear peak between 0.5 and 5 eV, but rises to 39 μm² per μm³ by 5 eV. The sphere's plasmon needs ε₁ near −3.5 and a small ε₂."]}, "run_times": {"this_property": ["r²SCAN single point with independent-particle optics (7 atoms, 432 k-points, 85 bands, k·p interpolation between the k-points): 1.9 min on 4 vCPUs (Intel Xeon)."]}}